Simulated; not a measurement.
{"formula": "Ni2Si", "space_group": "P6_3/mmc", "property": "vacancy", "of": {"defect": "Ni vacancy", "charge": 0}, "method": {"name": "r²SCAN supercell, relaxed in a fixed cell", "program": "dft", "known_error": "In 25 pure metals the vacancy's energy was 0.3 eV from the measured one on average and up to 1.1 eV off; no alloy or metallic compound was checked, and of magnetic compounds only two oxides, whose O vacancies were 0.3 and 0.9 eV too high."}, "notes": ["An element's sites are numbered in the order in which the structure lists them.", "The remaining notes are on the crystal's structure and ground state.", "A real form can lie above another if it is made at high pressure or temperature. DFT can also misrank two forms, as r²SCAN puts rutile above anatase, and hcp Co above bcc."], "values": {"formation_energy_with_its_atom_put_in_its_element_eV": null, "element_as": null, "change_of_net_moment_muB": null}, "structure": {"cell": {"a": 3.87, "c": 4.926}, "sites": [["Ni", "2a", 0, 0, 0], ["Ni", "2c", "1/3", "2/3", 0.25], ["Si", "2d", "1/3", "2/3", 0.75]], "relaxed_in": "r²SCAN", "starting_structure": "a calculated one from the Materials Project"}, "ground_state": {"method": "r²SCAN", "program": "dft", "energy_above_hull_meV_per_atom": 50, "magnetic_order": "none"}, "notes_on_the_results": {"notes": ["Its energy isn't settled. Of the 31 atoms over 5.1 Å away, it moves 1 by more than the 0.5 Å that is allowed. The largest such move is Ni's 0.52 Å, so the supercell may be too small for it, or the crystal unstable. The crystal itself has a lower form, into which the defect lets it relax. With the atom put back, the supercell of 84 atoms relaxes to 3 meV per atom under the crystal, or 0.29 eV in all. There Ni has moved furthest, by 0.61 Å, and to within 0.1 Å the space group is P1. In a metal, so small a gain may come from the sampling of k-points. In a supercell of 84 atoms that repeats every 10.2 Å, the calculation gave 0.53 eV for the vacancy on Ni2, against ferromagnetic fcc Ni (space group Fm-3m). The vacancy is set against the supercell relaxed without it, which lies 0.29 eV under the undistorted crystal. A lone vacancy's energy in this crystal may be very different, so nothing here counts as a value. A learned potential (PET-OMat) finds the crystal itself ready to distort, as DFT does, so DFT started from the undistorted crystal. Other minima weren't looked for, and one may be lower.", "The remaining notes are on the crystal's structure and ground state.", "The crystal lies 50 meV per atom above another structure of this formula, a measured one (COD 2310985) in space group Pnma."]}, "run_times": {"this_property": ["The learned potential PET-OMat, relaxations of a supercell with a vacancy (83 atoms, 2 defect positions): 51 s on 16 vCPUs (AMD EPYC).", "r²SCAN relaxation in a fixed cell, 3 runs (3×3×3 k-mesh): from 2.2 min (83 atoms, 9 steps) to 9.2 min (84 atoms, 9 steps) on 16 vCPUs, summing to 19 min.", "r²SCAN single point, 2 runs (83 atoms): 6 s (3×3×3 k-mesh, spin-polarised) and 15 s (180 k-points) on one H100 GPU.", "r²SCAN single point, 5 runs: from 93 s (83 atoms, 3×3×3 k-mesh, spin-polarised) to 8.4 min (84 atoms, 180 k-points) on 16 vCPUs (AMD EPYC), summing to 20 min.", "r²SCAN single point, 2 runs (6 atoms): 7 s (378 k-points) and 48 s (2,520 k-points) on 4 vCPUs (AMD EPYC).", "Together these used 11 vCPU-hours and 20 s of an H100.", "Its runs, timed or not, include those on the perfect crystal, but not any shared ones behind its element's energy."]}}